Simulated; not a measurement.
{"material": "amorphous Si₁O₀.₄₄N₁.₀₄ on SiGe₃", "family": "amorphous insulators on silicon, germanium and other cubic channels", "design": {"channel": "SiGe3", "host": "Si", "guest": null, "share": 0.5, "nitrogen": 0.7}, "what": "one periodic stack of amorphous Si₁O₀.₄₄N₁.₀₄ and SiGe₃(001), with two interfaces", "formula": "Ge64N74O31Si87", "method": "A stack is periodic, with two abrupt interfaces on SiGe₃(001), and has no native oxide, interlayer, hydrogen or fixed charge. The insulator has just enough extra anions to take the electrons of the faces' cut bonds. The channel is an unstrained, ordered cell of eight atoms, and not a random alloy. The insulator was melted and quenched between the faces by the learned potential PET-MAD, with every mass set to 25 u, under restraints that keep the channel whole, its back bonds free of anions, the anions apart and the film unpolarised. Then r²SCAN relaxed it for up to about eight steps at one k-point, with the channel's inner planes held, and lined up the two sides by the potentials at their atoms. The insulator's edges are medians over 5 cells of the glass alone, which PET-MAD quenched and r²SCAN relaxed. They are from PBE0 with 1/ε∞ of exact exchange, in one snapshot of PET-MAD's zero-point and 300 K vibrations. The channel's edges are HSE06's at r²SCAN's lattice, with the valence edge raised as spin–orbit coupling raises r²SCAN's. The code is our DFT code, but for the channel's lattice and spin–orbit shift and the glass's ε∞, which are VASP's.", "check_against_measurements": {"summary": "This method failed its check, against internal photoemission from one group on 12 channels and photoemission from seven groups on silicon. Between channels, a change in the insulator's conduction edge over the channel's valence edge was 0.68 eV off (root mean square), where 0.5 was allowed and predicting no change gives 0.70. A change of insulator was 0.69 eV off for electrons, against 0.64, and 0.87 for holes, against 0.92. Without silica, both were about twice as far off as predicting no change. Against internal photoemission, the conduction edges of insulators other than silica lay 0.5 eV too low on silicon, on average, and 0.5 eV too high on germanium. Barriers for holes were 0.7 eV too high on average, and Al₂O₃'s and HfO₂'s on silicon 0.9 to 2.3 eV too high. Nine of the alloy channels weren't compared, SiGe among them. The channel's gap, which the barrier for electrons subtracts, is unchecked, as are the density, the permittivity and the bonds.", "properties": {}}, "caveats": ["The potential feels no long-range field, and it sets where the ions near the interface end up, and so the interface's dipole. Melting eight pairs again in r²SCAN moved their mean barriers by up to 0.7 eV, and the standard errors leave that out.", "A stack has a gap if r²SCAN gives it over 0.3 eV at its one k-point. The others are averaged in, and the mean is unsound if they are the majority.", "By our own rule, a cell is partly crystallised if its cations' strongest Bragg peak is over half a perfect crystal's. Glassy ones have 0.15 to 0.4 of it, and some lie between.", "The hybrid's gaps of these glasses can miss those of real films by about 2 eV either way. Silica's is 9.9 eV against a measured 8.9 (Afanas'ev and Stesmans, 2000)."], "this_stack": {"electron_barrier_ev": 2.527, "hole_barrier_ev": 2.444, "r2scan_gap_at_one_k_point_ev": 0.331}, "mean_of_all_stacks": {"electron_barrier_ev": null, "hole_barrier_ev": null, "percent_with_a_gap": 10.0}, "partly_crystallised": false, "strongest_bragg_peak_of_the_cations": 0.176, "mean_atom_of_the_channel_faces": {"bonds_to_insulator_anions": 1.875, "bonds_to_insulator_cations": 0.188, "bonds_along_the_face": 0.0, "share_with_under_four_bonds": 0.25}, "largest_force_left_ev_angstrom": 0.097, "quench_ps": 13.8, "structure_from_learned_potential": {"lattice_angstrom": [[11.229, 0.0, 0.0], [0.0, 11.229, 0.0], [0.0, 0.0, 32.198]], "sites_fractional": [["Ge", 0.9871, 0.9856, 0.43], ["Ge", 0.2862, 0.2941, 0.4493], ["Ge", 0.9946, 0.5001, 0.4321], ["Ge", 0.2862, 0.822, 0.4388], ["Ge", 0.5198, 0.0162, 0.4274], ["Ge", 0.728, 0.2324, 0.4432], ["Ge", 0.486, 0.4861, 0.4237], ["Ge", 0.762, 0.7576, 0.4492], ["Ge", 0.3705, 0.1428, 0.3949], ["Ge", 0.3715, 0.6497, 0.3949], ["Ge", 0.864, 0.1294, 0.3929], ["Ge", 0.8609, 0.631, 0.392], ["Si", 0.1425, 0.3784, 0.3965], ["Si", 0.1393, 0.8929, 0.3875], ["Si", 0.6371, 0.3702, 0.3909], ["Si", 0.6465, 0.8782, 0.3909], ["Si", 0.2591, 0.0135, 0.3475], ["Si", 0.2528, 0.5073, 0.3512], ["Si", 0.7539, 0.0026, 0.3471], ["Si", 0.7504, 0.4979, 0.3483], ["Ge", 0.0053, 0.2546, 0.3526], ["Ge", 0.0055, 0.753, 0.3503], ["Ge", 0.5019, 0.2544, 0.349], ["Ge", 0.5094, 0.7591, 0.3498], ["Ge", 0.1264, 0.1236, 0.3052], ["Ge", 0.3736, 0.3764, 0.3052], ["Ge", 0.1264, 0.6236, 0.3052], ["Ge", 0.3736, 0.8764, 0.3052], ["Ge", 0.6264, 0.1236, 0.3052], ["Ge", 0.8736, 0.3764, 0.3052], ["Ge", 0.6264, 0.6236, 0.3052], ["Ge", 0.8736, 0.8764, 0.3052], ["Ge", 0.0014, 0.9986, 0.2606], ["Ge", 0.2486, 0.2514, 0.2606], ["Ge", 0.0014, 0.4986, 0.2606], ["Ge", 0.2486, 0.7514, 0.2606], ["Ge", 0.5014, 0.9986, 0.2606], ["Ge", 0.7486, 0.2514, 0.2606], ["Ge", 0.5014, 0.4986, 0.2606], ["Ge", 0.7486, 0.7514, 0.2606], ["Ge", 0.3736, 0.1236, 0.217], ["Ge", 0.3736, 0.6236, 0.217], ["Ge", 0.8736, 0.1236, 0.217], ["Ge", 0.8736, 0.6236, 0.217], ["Si", 0.1264, 0.3764, 0.217], ["Si", 0.1264, 0.8764, 0.217], ["Si", 0.6264, 0.3764, 0.217], ["Si", 0.6264, 0.8764, 0.217], ["Si", 0.2486, 0.9986, 0.1744], ["Si", 0.2486, 0.4986, 0.1744], ["Si", 0.7486, 0.9986, 0.1744], ["Si", 0.7486, 0.4986, 0.1744], ["Ge", 0.0014, 0.2514, 0.1744], ["Ge", 0.0014, 0.7514, 0.1744], ["Ge", 0.5014, 0.2514, 0.1744], ["Ge", 0.5014, 0.7514, 0.1744], ["Ge", 0.1264, 0.1236, 0.1308], ["Ge", 0.3736, 0.3764, 0.1308], ["Ge", 0.1264, 0.6236, 0.1308], ["Ge", 0.3736, 0.8764, 0.1308], ["Ge", 0.6264, 0.1236, 0.1308], ["Ge", 0.8736, 0.3764, 0.1308], ["Ge", 0.6264, 0.6236, 0.1308], ["Ge", 0.8736, 0.8764, 0.1308], ["Ge", 0.0164, 0.9849, 0.0869], ["Ge", 0.2391, 0.2608, 0.0866], ["Ge", 0.0004, 0.501, 0.0818], ["Ge", 0.2506, 0.7455, 0.085], ["Ge", 0.5103, 0.9921, 0.0876], ["Ge", 0.7546, 0.2466, 0.0861], ["Ge", 0.509, 0.4989, 0.0846], ["Ge", 0.7582, 0.7341, 0.0859], ["Ge", 0.3654, 0.1174, 0.0528], ["Ge", 0.3833, 0.626, 0.0416], ["Ge", 0.8863, 0.1091, 0.0478], ["Ge", 0.8687, 0.6133, 0.0325], ["Si", 0.1418, 0.3968, 0.0366], ["Si", 0.1372, 0.8682, 0.0384], ["Si", 0.6435, 0.3777, 0.0409], ["Si", 0.6407, 0.8631, 0.0461], ["Si", 0.2889, 0.9834, 0.0029], ["Si", 0.2915, 0.5122, 0.9892], ["Si", 0.7686, 0.9773, 0.006], ["Si", 0.7814, 0.441, 0.9867], ["Ge", 0.0048, 0.2501, 0.0091], ["Ge", 0.9691, 0.781, 0.9931], ["Ge", 0.4722, 0.2737, 0.0178], ["Ge", 0.5013, 0.7687, 0.999], ["N", 0.2695, 0.2301, 0.5972], ["Si", 0.8416, 0.2386, 0.9359], ["Si", 0.0238, 0.7757, 0.4811], ["Si", 0.138, 0.1281, 0.5081], ["N", 0.5217, 0.7571, 0.9392], ["O", 0.5397, 0.2532, 0.5983], ["Si", 0.6429, 0.3528, 0.9069], ["O", 0.6423, 0.0504, 0.6009], ["N", 0.0099, 0.2151, 0.6257], ["Si", 0.6644, 0.9917, 0.7015], ["N", 0.3879, 0.4132, 0.6281], ["O", 0.9287, 0.4321, 0.4771], ["Si", 0.9312, 0.4824, 0.6923], ["Si", 0.0207, 0.109, 0.5871], ["N", 0.8193, 0.9704, 0.8846], ["N", 0.224, 0.251, 0.4984], ["N", 0.2235, 0.8388, 0.5734], ["Si", 0.3964, 0.3066, 0.9411], ["O", 0.7986, 0.9972, 0.5113], ["Si", 0.5611, 0.803, 0.6495], ["N", 0.564, 0.9521, 0.6663], ["N", 0.9437, 0.1245, 0.9286], ["N", 0.4536, 0.7433, 0.6833], ["Si", 0.4723, 0.458, 0.668], ["N", 0.1565, 0.7045, 0.8779], ["Si", 0.9359, 0.9668, 0.7149], ["Si", 0.1816, 0.9688, 0.9241], ["Si", 0.2843, 0.7008, 0.9104], ["Si", 0.368, 0.3944, 0.7606], ["Si", 0.0616, 0.2096, 0.8065], ["N", 0.7931, 0.6335, 0.4964], ["N", 0.3449, 0.6287, 0.5882], ["N", 0.3785, 0.3815, 0.9871], ["Si", 0.8004, 0.7055, 0.8512], ["N", 0.6366, 0.7864, 0.4865], ["N", 0.4429, 0.4354, 0.8061], ["Si", 0.5328, 0.9637, 0.5831], ["N", 0.225, 0.7228, 0.7259], ["O", 0.1009, 0.6455, 0.6094], ["N", 0.8173, 0.5564, 0.8615], ["Si", 0.0413, 0.2339, 0.7131], ["N", 0.3008, 0.8622, 0.9145], ["O", 0.4598, 0.8218, 0.7626], ["N", 0.9437, 0.4675, 0.6367], ["Si", 0.0915, 0.4508, 0.7644], ["N", 0.6819, 0.4871, 0.7907], ["Si", 0.4229, 0.0265, 0.6605], ["N", 0.0611, 0.7306, 0.7914], ["Si", 0.668, 0.9378, 0.8755], ["Si", 0.3115, 0.4777, 0.5863], ["O", 0.3428, 0.3915, 0.5473], ["Si", 0.3593, 0.5468, 0.8396], ["O", 0.0467, 0.4889, 0.811], ["N", 0.4207, 0.9153, 0.9865], ["N", 0.8613, 0.904, 0.9718], ["Si", 0.3277, 0.2548, 0.7025], ["N", 0.0683, 0.2, 0.5477], ["Si", 0.2889, 0.6176, 0.7577], ["N", 0.2525, 0.4515, 0.8579], ["N", 0.6802, 0.0296, 0.8285], ["N", 0.2385, 0.4741, 0.7573], ["O", 0.5047, 0.3761, 0.9171], ["N", 0.4207, 0.907, 0.4572], ["O", 0.0468, 0.902, 0.9253], ["O", 0.344, 0.2234, 0.8383], ["N", 0.6463, 0.6821, 0.7331], ["N", 0.5497, 0.9785, 0.5305], ["N", 0.2871, 0.6512, 0.8082], ["O", 0.9006, 0.9334, 0.8012], ["Si", 0.4427, 0.9599, 0.7486], ["N", 0.8124, 0.7054, 0.7957], ["Si", 0.176, 0.0048, 0.837], ["Si", 0.1609, 0.8763, 0.5277], ["Si", 0.9032, 0.3125, 0.6394], ["N", 0.6915, 0.2163, 0.9252], ["N", 0.4007, 0.4, 0.4559], ["Si", 0.6692, 0.1917, 0.5906], ["Si", 0.913, 0.5507, 0.5071], ["N", 0.8996, 0.3137, 0.8943], ["O", 0.2198, 0.8782, 0.8233], ["N", 0.7464, 0.4546, 0.9331], ["O", 0.0229, 0.6253, 0.4795], ["Si", 0.5073, 0.8603, 0.4981], ["N", 0.331, 0.2454, 0.7556], ["Si", 0.0369, 0.5185, 0.5958], ["Si", 0.7039, 0.7136, 0.5304], ["N", 0.6649, 0.7823, 0.8686], ["N", 0.9221, 0.836, 0.4471], ["N", 0.1427, 0.0441, 0.6164], ["Si", 0.1765, 0.7379, 0.8267], ["Si", 0.4435, 0.8912, 0.934], ["Si", 0.2539, 0.9889, 0.5849], ["O", 0.6886, 0.7375, 0.6568], ["Si", 0.024, 0.6726, 0.9005], ["O", 0.9935, 0.6871, 0.9491], ["N", 0.6554, 0.3575, 0.854], ["O", 0.4269, 0.599, 0.7456], ["N", 0.2201, 0.0164, 0.5317], ["Si", 0.6874, 0.6152, 0.6855], ["O", 0.6692, 0.0588, 0.9824], ["Si", 0.4067, 0.2624, 0.6177], ["Si", 0.6697, 0.0654, 0.5118], ["O", 0.6913, 0.1865, 0.5405], ["Si", 0.745, 0.5998, 0.761], ["N", 0.9723, 0.8252, 0.7293], ["N", 0.4095, 0.1778, 0.6658], ["Si", 0.5456, 0.6911, 0.8907], ["Si", 0.1003, 0.4532, 0.8564], ["Si", 0.3203, 0.1526, 0.7953], ["Si", 0.2251, 0.7206, 0.6042], ["Si", 0.0754, 0.7055, 0.7373], ["Si", 0.3127, 0.8045, 0.6907], ["Si", 0.5969, 0.1091, 0.9428], ["N", 0.4252, 0.0429, 0.7938], ["O", 0.0673, 0.0696, 0.4689], ["O", 0.925, 0.7503, 0.8724], ["N", 0.5223, 0.8147, 0.5993], ["N", 0.6005, 0.516, 0.6636], ["N", 0.1453, 0.0594, 0.882], ["N", 0.8092, 0.5576, 0.7116], ["Si", 0.5826, 0.367, 0.8065], ["Si", 0.9979, 0.1955, 0.8822], ["Si", 0.2598, 0.3001, 0.8697], ["N", 0.1724, 0.1022, 0.7977], ["N", 0.2754, 0.2695, 0.9183], ["Si", 0.8705, 0.9092, 0.546], ["O", 0.0164, 0.0847, 0.7197], ["Si", 0.5049, 0.7133, 0.7327], ["N", 0.0571, 0.2975, 0.7627], ["N", 0.8052, 0.9936, 0.6984], ["N", 0.6268, 0.1067, 0.4615], ["Si", 0.4707, 0.702, 0.5671], ["N", 0.3487, 0.9558, 0.7039], ["N", 0.0069, 0.8507, 0.5268], ["N", 0.7788, 0.8037, 0.5614], ["N", 0.555, 0.9903, 0.9104], ["N", 0.2061, 0.046, 0.967], ["O", 0.593, 0.5683, 0.8702], ["N", 0.104, 0.2891, 0.8537], ["N", 0.4008, 0.6533, 0.8775], ["N", 0.019, 0.5175, 0.8961], ["O", 0.9488, 0.5327, 0.555], ["Si", 0.9177, 0.9713, 0.9273], ["N", 0.9425, 0.1424, 0.8332], ["Si", 0.5801, 0.0882, 0.7929], ["N", 0.0347, 0.5509, 0.727], ["N", 0.8733, 0.3158, 0.9818], ["O", 0.2411, 0.7907, 0.6485], ["Si", 0.162, 0.1894, 0.6343], ["O", 0.424, 0.7703, 0.5251], ["N", 0.5849, 0.0254, 0.7434], ["Si", 0.8759, 0.4623, 0.8986], ["N", 0.1588, 0.4377, 0.5811], ["O", 0.5924, 0.6334, 0.5525], ["Si", 0.8389, 0.0287, 0.8348], ["O", 0.7759, 0.2601, 0.6178], ["N", 0.396, 0.0079, 0.6074], ["N", 0.4118, 0.3878, 0.7089], ["O", 0.4799, 0.1863, 0.961], ["Si", 0.6938, 0.4998, 0.8434], ["Si", 0.2093, 0.3074, 0.5521], ["O", 0.9177, 0.012, 0.5796], ["N", 0.1772, 0.8031, 0.4806], ["O", 0.5867, 0.2338, 0.7869], ["N", 0.9262, 0.322, 0.6942], ["N", 0.2664, 0.6079, 0.9515], ["Si", 0.9269, 0.8, 0.783], ["N", 0.1798, 0.2379, 0.6858]]}, "structure_after_r2scan": {"lattice_angstrom": [[11.229, 0.0, 0.0], [0.0, 11.229, 0.0], [0.0, 0.0, 32.198]], "sites_fractional": [["Ge", 0.9758, 0.9841, 0.4291], ["Ge", 0.2751, 0.2909, 0.4494], ["Ge", 0.9859, 0.4987, 0.4314], ["Ge", 0.2754, 0.819, 0.4382], ["Ge", 0.5124, 0.0134, 0.4288], ["Ge", 0.7247, 0.234, 0.4503], ["Ge", 0.4843, 0.4787, 0.4227], ["Ge", 0.7502, 0.7551, 0.4498], ["Ge", 0.367, 0.1397, 0.3942], ["Ge", 0.3671, 0.6452, 0.3961], ["Ge", 0.8535, 0.1322, 0.3944], ["Ge", 0.8568, 0.6306, 0.3906], ["Si", 0.1349, 0.3771, 0.3955], ["Si", 0.1324, 0.8934, 0.3874], ["Si", 0.6394, 0.3618, 0.3919], ["Si", 0.6371, 0.8759, 0.39], ["Si", 0.2559, 0.0106, 0.3473], ["Si", 0.2512, 0.5055, 0.3516], ["Si", 0.7521, 0.0008, 0.3481], ["Si", 0.7458, 0.4945, 0.3482], ["Ge", 0.9993, 0.2499, 0.3524], ["Ge", 0.0038, 0.7517, 0.3501], ["Ge", 0.5001, 0.2543, 0.3495], ["Ge", 0.504, 0.7544, 0.3499], ["Ge", 0.1264, 0.1236, 0.3052], ["Ge", 0.3736, 0.3764, 0.3052], ["Ge", 0.1264, 0.6236, 0.3052], ["Ge", 0.3736, 0.8764, 0.3052], ["Ge", 0.6264, 0.1236, 0.3052], ["Ge", 0.8736, 0.3764, 0.3052], ["Ge", 0.6264, 0.6236, 0.3052], ["Ge", 0.8736, 0.8764, 0.3052], ["Ge", 0.0014, 0.9986, 0.2606], ["Ge", 0.2486, 0.2514, 0.2606], ["Ge", 0.0014, 0.4986, 0.2606], ["Ge", 0.2486, 0.7514, 0.2606], ["Ge", 0.5014, 0.9986, 0.2606], ["Ge", 0.7486, 0.2514, 0.2606], ["Ge", 0.5014, 0.4986, 0.2606], ["Ge", 0.7486, 0.7514, 0.2606], ["Ge", 0.3736, 0.1236, 0.217], ["Ge", 0.3736, 0.6236, 0.217], ["Ge", 0.8736, 0.1236, 0.217], ["Ge", 0.8736, 0.6236, 0.217], ["Si", 0.1264, 0.3764, 0.217], ["Si", 0.1264, 0.8764, 0.217], ["Si", 0.6264, 0.3764, 0.217], ["Si", 0.6264, 0.8764, 0.217], ["Si", 0.2486, 0.9986, 0.1744], ["Si", 0.2486, 0.4986, 0.1744], ["Si", 0.7486, 0.9986, 0.1744], ["Si", 0.7486, 0.4986, 0.1744], ["Ge", 0.0014, 0.2514, 0.1744], ["Ge", 0.0014, 0.7514, 0.1744], ["Ge", 0.5014, 0.2514, 0.1744], ["Ge", 0.5014, 0.7514, 0.1744], ["Ge", 0.1264, 0.1236, 0.1308], ["Ge", 0.3736, 0.3764, 0.1308], ["Ge", 0.1264, 0.6236, 0.1308], ["Ge", 0.3736, 0.8764, 0.1308], ["Ge", 0.6264, 0.1236, 0.1308], ["Ge", 0.8736, 0.3764, 0.1308], ["Ge", 0.6264, 0.6236, 0.1308], ["Ge", 0.8736, 0.8764, 0.1308], ["Ge", 0.0117, 0.9877, 0.087], ["Ge", 0.2384, 0.2615, 0.087], ["Ge", 0.9974, 0.5018, 0.0823], ["Ge", 0.247, 0.7472, 0.0852], ["Ge", 0.5057, 0.9952, 0.0875], ["Ge", 0.7523, 0.2491, 0.086], ["Ge", 0.5057, 0.5013, 0.0847], ["Ge", 0.7546, 0.7359, 0.0859], ["Ge", 0.3605, 0.1173, 0.051], ["Ge", 0.377, 0.6258, 0.041], ["Ge", 0.8765, 0.1055, 0.0468], ["Ge", 0.8641, 0.613, 0.0325], ["Si", 0.1377, 0.3974, 0.0368], ["Si", 0.1304, 0.8698, 0.0388], ["Si", 0.6364, 0.3776, 0.0404], ["Si", 0.6322, 0.8624, 0.0464], ["Si", 0.2759, 0.9849, 0.0021], ["Si", 0.2856, 0.514, 0.9881], ["Si", 0.7563, 0.9755, 0.0056], ["Si", 0.7717, 0.4421, 0.9863], ["Ge", 0.9883, 0.2606, 0.0137], ["Ge", 0.9617, 0.7813, 0.9932], ["Ge", 0.4631, 0.2766, 0.0178], ["Ge", 0.4905, 0.7724, 0.9986], ["N", 0.2528, 0.2294, 0.5965], ["Si", 0.8307, 0.2382, 0.9361], ["Si", 0.0104, 0.7756, 0.48], ["Si", 0.1215, 0.1276, 0.5076], ["N", 0.5065, 0.7582, 0.9387], ["O", 0.5219, 0.2519, 0.5978], ["Si", 0.6299, 0.3517, 0.9071], ["O", 0.6232, 0.0488, 0.6014], ["N", 0.9917, 0.214, 0.6254], ["Si", 0.6461, 0.9916, 0.7009], ["N", 0.3706, 0.4127, 0.6275], ["O", 0.9159, 0.4322, 0.4757], ["Si", 0.9127, 0.4826, 0.6917], ["Si", 0.0031, 0.1076, 0.5868], ["N", 0.8048, 0.9699, 0.8842], ["N", 0.2067, 0.2511, 0.498], ["N", 0.2076, 0.8376, 0.5728], ["Si", 0.3838, 0.303, 0.9408], ["O", 0.7822, 0.991, 0.5119], ["Si", 0.5422, 0.8027, 0.6494], ["N", 0.5445, 0.9522, 0.6661], ["N", 0.9298, 0.1226, 0.9285], ["N", 0.435, 0.7436, 0.6833], ["Si", 0.4552, 0.458, 0.6672], ["N", 0.1428, 0.7035, 0.8773], ["Si", 0.9184, 0.9673, 0.7129], ["Si", 0.1674, 0.9711, 0.9233], ["Si", 0.272, 0.7024, 0.9091], ["Si", 0.3506, 0.3959, 0.7598], ["Si", 0.0448, 0.2119, 0.8057], ["N", 0.7809, 0.635, 0.4958], ["N", 0.3282, 0.6275, 0.588], ["N", 0.3692, 0.3807, 0.9865], ["Si", 0.7869, 0.7044, 0.851], ["N", 0.6239, 0.7863, 0.4866], ["N", 0.4262, 0.4371, 0.8054], ["Si", 0.5139, 0.962, 0.5835], ["N", 0.2059, 0.7235, 0.7252], ["O", 0.0845, 0.6445, 0.6088], ["N", 0.8032, 0.5548, 0.8604], ["Si", 0.024, 0.2345, 0.7121], ["N", 0.2867, 0.8641, 0.9135], ["O", 0.4417, 0.8225, 0.7626], ["N", 0.9262, 0.4678, 0.6361], ["Si", 0.0736, 0.4517, 0.7636], ["N", 0.664, 0.4891, 0.7914], ["Si", 0.4041, 0.027, 0.6603], ["N", 0.0433, 0.7332, 0.7907], ["Si", 0.6538, 0.9376, 0.8749], ["Si", 0.2936, 0.477, 0.5857], ["O", 0.3246, 0.3926, 0.5463], ["Si", 0.3427, 0.5495, 0.8384], ["O", 0.031, 0.4897, 0.8105], ["N", 0.4072, 0.9149, 0.986], ["N", 0.8505, 0.9021, 0.9719], ["Si", 0.3096, 0.2562, 0.7017], ["N", 0.0518, 0.198, 0.5473], ["Si", 0.2705, 0.6187, 0.7569], ["N", 0.2374, 0.4537, 0.8575], ["N", 0.6642, 0.0312, 0.8284], ["N", 0.2207, 0.4753, 0.7568], ["O", 0.4917, 0.3732, 0.9169], ["N", 0.4096, 0.9043, 0.4568], ["O", 0.0341, 0.9021, 0.9246], ["O", 0.3279, 0.2256, 0.8374], ["N", 0.6278, 0.6819, 0.7334], ["N", 0.5331, 0.9747, 0.531], ["N", 0.2688, 0.6532, 0.8073], ["O", 0.8831, 0.9338, 0.8011], ["Si", 0.4252, 0.9604, 0.7483], ["N", 0.7965, 0.7059, 0.7955], ["Si", 0.1531, 0.0076, 0.8361], ["Si", 0.1458, 0.8748, 0.527], ["Si", 0.8855, 0.312, 0.6389], ["N", 0.6797, 0.2165, 0.9259], ["N", 0.3945, 0.3905, 0.4526], ["Si", 0.6514, 0.1894, 0.5908], ["Si", 0.9003, 0.5504, 0.506], ["N", 0.8883, 0.312, 0.8944], ["O", 0.1992, 0.8809, 0.8236], ["N", 0.7355, 0.4522, 0.933], ["O", 0.0103, 0.6248, 0.479], ["Si", 0.4931, 0.8568, 0.4981], ["N", 0.3142, 0.2465, 0.7549], ["Si", 0.0198, 0.518, 0.5952], ["Si", 0.6896, 0.7119, 0.5306], ["N", 0.6511, 0.7815, 0.8683], ["N", 0.9094, 0.8351, 0.4459], ["N", 0.125, 0.044, 0.616], ["Si", 0.1585, 0.7397, 0.8259], ["Si", 0.4285, 0.893, 0.9334], ["Si", 0.2359, 0.9877, 0.5845], ["O", 0.6696, 0.7381, 0.6572], ["Si", 0.0114, 0.6719, 0.9005], ["O", 0.9867, 0.6868, 0.9495], ["N", 0.6398, 0.3572, 0.854], ["O", 0.4085, 0.5999, 0.7453], ["N", 0.2024, 0.0156, 0.5315], ["Si", 0.6691, 0.6157, 0.6856], ["O", 0.6565, 0.056, 0.9819], ["Si", 0.3891, 0.2616, 0.6172], ["Si", 0.654, 0.0599, 0.5126], ["O", 0.6761, 0.1815, 0.5411], ["Si", 0.7275, 0.6009, 0.761], ["N", 0.9531, 0.8259, 0.7287], ["N", 0.3916, 0.1783, 0.6655], ["Si", 0.5319, 0.6921, 0.8906], ["Si", 0.0854, 0.4544, 0.8558], ["Si", 0.3032, 0.1538, 0.7946], ["Si", 0.2087, 0.7198, 0.6038], ["Si", 0.0562, 0.7062, 0.7365], ["Si", 0.2944, 0.8055, 0.6903], ["Si", 0.5846, 0.1082, 0.9424], ["N", 0.4083, 0.0444, 0.7935], ["O", 0.0525, 0.0698, 0.4682], ["O", 0.9098, 0.7487, 0.8733], ["N", 0.5038, 0.8128, 0.5992], ["N", 0.583, 0.5164, 0.6634], ["N", 0.1253, 0.0632, 0.8815], ["N", 0.7906, 0.557, 0.7115], ["Si", 0.5659, 0.3683, 0.8066], ["Si", 0.9874, 0.1923, 0.8823], ["Si", 0.2456, 0.3025, 0.8692], ["N", 0.1553, 0.1045, 0.7969], ["N", 0.2622, 0.2698, 0.9176], ["Si", 0.8562, 0.9049, 0.5462], ["O", 0.998, 0.086, 0.7186], ["Si", 0.4866, 0.7142, 0.7325], ["N", 0.0391, 0.2988, 0.7619], ["N", 0.7869, 0.9945, 0.6969], ["N", 0.6136, 0.1023, 0.4627], ["Si", 0.4551, 0.6998, 0.5669], ["N", 0.3307, 0.9564, 0.7039], ["N", 0.9919, 0.8479, 0.5261], ["N", 0.7652, 0.7992, 0.5624], ["N", 0.5416, 0.9906, 0.9099], ["N", 0.1971, 0.0479, 0.9654], ["O", 0.5815, 0.5657, 0.8743], ["N", 0.0895, 0.2903, 0.8531], ["N", 0.3883, 0.6563, 0.8756], ["N", 0.0041, 0.5177, 0.8955], ["O", 0.9324, 0.5302, 0.554], ["Si", 0.9044, 0.97, 0.9269], ["N", 0.928, 0.1428, 0.8329], ["Si", 0.5629, 0.0893, 0.7924], ["N", 0.0163, 0.5517, 0.7264], ["N", 0.8643, 0.3182, 0.9818], ["O", 0.2238, 0.7912, 0.648], ["Si", 0.1446, 0.1893, 0.6335], ["O", 0.4091, 0.7664, 0.5246], ["N", 0.5688, 0.0248, 0.7433], ["Si", 0.8623, 0.4605, 0.8975], ["N", 0.1413, 0.4371, 0.5804], ["O", 0.5778, 0.6322, 0.5524], ["Si", 0.8231, 0.0303, 0.8346], ["O", 0.7577, 0.2587, 0.6179], ["N", 0.3773, 0.0068, 0.6074], ["N", 0.3933, 0.3895, 0.7081], ["O", 0.4666, 0.1837, 0.9602], ["Si", 0.6766, 0.5002, 0.8441], ["Si", 0.1924, 0.3063, 0.5516], ["O", 0.9017, 0.0093, 0.5794], ["N", 0.1633, 0.8038, 0.4796], ["O", 0.5704, 0.2352, 0.7865], ["N", 0.9085, 0.3224, 0.6935], ["N", 0.2598, 0.6088, 0.9502], ["Si", 0.9091, 0.802, 0.7822], ["N", 0.162, 0.239, 0.6849]]}, "definitions": "The barrier for holes is the channel's valence edge less the insulator's, and that for electrons is the insulator's conduction edge less the channel's. By our own rule, the glass's valence edge passes over one filled level for every 20 anions, which in oxides usually puts it 0.2 to 0.7 eV under the highest, and with nitrogen can put it further. Its conduction edge passes over up to as many empty levels that are spread over fewer than ten atoms.", "notes_on_the_results": {"why_null": "Most of this design's stacks have no gap, so charge can cross their interfaces and pin the line-up. The mean barriers are left null, as are those of each stack with no gap."}, "run_times": ["r²SCAN and HSE06 on the channel's crystal in our DFT code (8 atoms): 227 s on 16 vCPUs (AMD EPYC).", "melt, quench and vibrations of the glass with PET-MAD, 6 runs (129 atoms): 2,822 to 3,154 s each on 4 vCPUs (AMD EPYC).", "r²SCAN relaxation of the glass in our DFT code, 5 runs (129 atoms): 83 to 142 s each on 16 vCPUs (AMD EPYC, Intel Xeon).", "levels of the glass in our DFT code, once with HSE06 and twice with dielectric-dependent PBE0, 5 runs (129 atoms): 141 to 441 s each on 16 vCPUs (AMD EPYC, Intel Xeon).", "r²SCAN relaxation of the glass in our DFT code, with no result: 363 s on 16 vCPUs (Intel Xeon).", "melt and quench of the insulator on the channel with PET-MAD, 10 runs (256 atoms): 1,129 to 1,578 s each on 16 vCPUs (AMD EPYC, Intel Xeon).", "r²SCAN relaxation of the stack in our DFT code, 10 runs (256 atoms): 159 to 475 s each on 16 vCPUs (AMD EPYC, Intel Xeon)."]}